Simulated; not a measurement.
{"title": "On MgCl₂(10-14), one Mg atom takes 2 OCH₃ in exchange for the surface's halide", "sort": "ligand exchange", "process": "A model of a step in thermal atomic layer etching. Materials and reagents are varied systematically, so this pair needn't be a known or workable etch.", "surface": "MgCl₂(10-14). The reacting atom is one of the top Mg atoms, chosen for its low coordination. It starts with 5 Cl as neighbours, of which no Cl is terminal.", "notation": "Each energy is that of its equation's right side less the left, so it's negative where energy is released. What isn't in square brackets is a gas.", "series": [{"series": "On chlorides, heavier halides and chlorinated surfaces, a metal atom takes 2 OCH₃ in exchange for the surface's halide", "what_changes": "the surface", "here": "MgCl₂(10-14)"}, {"series": "On the (10-14) face of a dichloride of the CdCl₂ type, a metal atom takes 2 OCH₃ in exchange for the surface's halide", "what_changes": "the compound", "here": "MgCl₂"}, {"series": "On MgCl₂(10-14), one Mg atom takes 2 of an anionic ligand in exchange for the surface's halide", "what_changes": "the ligand", "here": "OCH₃"}, {"series": "On MgCl₂(10-14), one Mg atom takes one OCH₃ after another", "what_changes": "their number", "here": 2}, {"series": "On chlorides, heavier halides and chlorinated surfaces, a metal atom takes as many OCH₃ as its valence", "what_changes": "the surface", "here": "MgCl₂(10-14)"}], "method": {"slab": "The slab was cut from the crystal, at r²SCAN+rVV10's lattice, as a stoichiometric and nonpolar one whose ending the learned potential PET-MAD chose. Both its sides were relaxed in r²SCAN+rVV10 before its lowest atoms were held. For this record DFT relaxed all but the 18 held atoms of the slab's 72 (Mg₂₄Cl₄₈), in a periodic cell of 13.03 by 13.03 Å at 113° (1.56 nm²) that is 27.5 Å high.", "dft": "Plane-wave PAW DFT in our DFT code, with a cutoff of 570 eV (around which the plane waves fade out), the Γ point alone, Gaussian smearing of 0.02 eV and a dipole correction. Each gas is one molecule in a box, at the same cutoff. Structures were converged on r²SCAN+rVV10's own forces, to 0.03 eV/Å unless a doubt says otherwise, by our optimiser, in which a learned potential only chooses the next point. Each energy is then a single point with a search for lower electronic states, magnetic ones included. The values in HSE06-D3(BJ), rev-vdW-DF2, RPBE and ωB97M-V are such single points on r²SCAN+rVV10's structures, and not those methods' own minima or saddles. RPBE has no dispersion term, so can put a state that dispersion binds, as it does a large adsorbed molecule, far too high.", "search": "Each changed surface was searched with the potential PET-MAD-S 1.6, learned from r²SCAN without spin, with D3(BJ) added, in 144 to 480 relaxations from random starts, short hot dynamics, ligands placed anew and hops of anions. Only forms in which every ligand is whole and bonded to the reacting atom, and no other metal atom has moved by over 1.6 Å, were counted. Those counts include a deeper search, from new starts and with more moves of anions, for the surface with 2 OCH₃ on its Mg atom and 2 Cl fewer and the surface without its Mg atom and 2 Cl. The vacancy was also searched without the limit on moves, which gained 0.1 eV at most. Molecules' shapes and spins were searched with the learned potential OrbMol-v2. DFT relaxed the lowest one or few of each, and its own lowest is given. A lower form may exist.", "crystal": "The bulk crystal is MgCl₂ in the space group R-3m, relaxed in r²SCAN+rVV10, with a 7×7×7 mesh of k-points."}, "known_errors": ["This sort missed our check against the temperatures at which chlorosilanes and TiCl₄ begin to etch fluoride powders, which tests only an order. Over 17 cases, the energy of an atom's whole removal from one flat face in r²SCAN+rVV10 put 28 of 38 like pairs (74%) in the measured order, where the mark was 75% and chance gives 50%. Those cases rest on seven slabs, and no other ligand or sort of surface was tested.", "A search with twice the effort and another seed led DFT to a form of one of the changed surfaces over 0.1 eV lower in 11 of 46 repeated cases (by up to 1.33 eV). Those repeats were made without any deeper search. On halides, slabs with 1.5 to 2.1 times the atoms changed 12 cases' energies by 0.076 eV on average (2.1% of their mean size), and by at most 0.22. VASP, on the same structures and where it found the same total moments, changed 26 cases' energies by 0.035 eV on average (1.3% of their mean size), and by at most 0.18. A finer k-mesh changed 24 cases' energies by 0.007 eV on average (0.2% of their mean size), and by at most 0.08.", "With two or more ligands on the atom, one search alone can miss a far lower form. ", "Molecules and crystals passed our check of the changes between like cases, against measured or tabulated enthalpies, which include the vibrations that these energies lack. r²SCAN+rVV10's mean errors, with their shares of the enthalpies' mean size, were 0.17 eV (5%) for 19 sublimations of halides, 0.10 eV (9%) for 13 gaseous dimers and adducts, 0.31 eV (33%) for 9 gas reactions that each exchange two to four F for Cl (half of it from InF₃ alone) and 0.33 eV (35%) for 4 reactions that form gaseous acetylacetonates. In the first two groups its values mostly lie above the enthalpies. On r²SCAN+rVV10's structures the four shares were 4, 8, 50 and 52% in HSE06-D3(BJ); 11, 10, 39 and 46% in rev-vdW-DF2; 43, 42, 41 and 53% in RPBE; 4, 5, 35 and 24% in ωB97M-V.", "Energies are electronic ones, extrapolated to no smearing, with no zero-point, thermal or entropy terms and no spin–orbit coupling. They hold for this slab and coverage, and the slab's size wasn't varied for this case.", "These are differences between minima. No barrier was calculated, nor any decomposition of the ligands, and each gas is the one written molecule, though some would condense or form larger ones."], "values": [{"quantity": "energy to take up the last ligand from its acid", "definition": "[the surface with 1 OCH₃ on its Mg atom and 1 Cl fewer] + CH₃OH → [the surface with 2 OCH₃ on its Mg atom and 2 Cl fewer] + HCl", "eV": {"r²SCAN+rVV10": 0.26, "HSE06-D3(BJ)": 0.39, "rev-vdW-DF2": 0.23, "RPBE": 0.55, "ωB97M-V": 0.24}, "agreement": "The 4 methods with dispersion agree on the sign, and span 0.16 eV, or 62% of r²SCAN+rVV10's value. RPBE, without dispersion, has the same sign as r²SCAN+rVV10."}, {"quantity": "energy for the atom to leave with its ligands", "definition": "[the surface with 2 OCH₃ on its Mg atom and 2 Cl fewer] → [the surface without its Mg atom and 2 Cl] + Mg(OCH₃)₂", "eV": {"r²SCAN+rVV10": 4.67, "HSE06-D3(BJ)": 4.6, "rev-vdW-DF2": 4.29, "RPBE": 2.86, "ωB97M-V": 4.69}, "agreement": "The 4 methods with dispersion agree on the sign, and span 0.40 eV, or 9% of r²SCAN+rVV10's value. RPBE, without dispersion, has the same sign as r²SCAN+rVV10."}, {"quantity": "energy for the atom to leave as its plain halide", "definition": "[the starting surface] → [the surface without its Mg atom and 2 Cl] + MgCl₂", "eV": {"r²SCAN+rVV10": 3.39, "HSE06-D3(BJ)": 3.48, "rev-vdW-DF2": 3.07, "RPBE": 1.98, "ωB97M-V": 3.39}, "agreement": "The 4 methods with dispersion agree on the sign, and span 0.41 eV, or 12% of r²SCAN+rVV10's value. RPBE, without dispersion, has the same sign as r²SCAN+rVV10."}, {"quantity": "energy of the whole removal from this site", "definition": "[the starting surface] + 2 CH₃OH → [the surface without its Mg atom and 2 Cl] + Mg(OCH₃)₂ + 2 HCl", "eV": {"r²SCAN+rVV10": 5.15, "HSE06-D3(BJ)": 5.31, "rev-vdW-DF2": 4.69, "RPBE": 3.77, "ωB97M-V": 5.15}, "agreement": "The 4 methods with dispersion agree on the sign, and span 0.62 eV, or 12% of r²SCAN+rVV10's value. RPBE, without dispersion, has the same sign as r²SCAN+rVV10."}, {"quantity": "energy of the whole removal from the bulk crystal", "definition": "[one Mg atom's share of the bulk crystal] + 2 CH₃OH → Mg(OCH₃)₂ + 2 HCl", "eV": {"r²SCAN+rVV10": 4.47, "HSE06-D3(BJ)": 4.61, "rev-vdW-DF2": 4.04, "RPBE": 3.31, "ωB97M-V": 4.46}, "agreement": "The 4 methods with dispersion agree on the sign, and span 0.57 eV, or 13% of r²SCAN+rVV10's value. RPBE, without dispersion, has the same sign as r²SCAN+rVV10."}], "notes": ["With 2 OCH₃, 1 OCH₃ lies under the surface, and no way there was calculated. So that state's energy isn't that of binding on top."], "states": {"about": "All of these are r²SCAN+rVV10's, unless a key names another method. An atom's number is its place in the cell, and a bonded neighbour is any atom within about 1.3 times the sum of the covalent radii. A slab's gap and edges are those of the whole thin slab at its k-points, surface states and underside included, so they aren't the material's own. Where a molecule has no bound empty level, its LUMO is a state of its box. The dipole is the whole cell's, and is positive where its positive end is on top. Numbers differ from state to state. Positions are those of the reacting atom, its ligands and their bonded neighbours, or of the atoms around a vacancy, with the vacuum along +z.", "each": [{"state": "the starting surface", "formula": "Mg₂₄Cl₄₈", "bonded_neighbours_Å": {"Mg24": "Cl66 2.39, Cl61 2.39, Cl48 2.44, Cl58 2.56, Cl59 2.56"}, "bonds_that_tie_it_to_the_surface_Å": {"Mg24": [2.39, 2.39, 2.44, 2.56, 2.56]}, "bader_charges_e": {"Mg24": 1.74}, "gap_eV": {"r²SCAN+rVV10": 6.11, "HSE06-D3(BJ)": 6.69}, "band_edges_from_the_vacuum_eV": {"r²SCAN+rVV10": {"highest_filled": -7.84, "lowest_empty": -1.73}, "HSE06-D3(BJ)": {"highest_filled": -8.43, "lowest_empty": -1.74}}, "dipole_e_Å": 0.01, "positions_Å": "Mg24 9.83 1.74 13.87; Cl48 9.98 1.96 11.45; Cl58 9.31 4.24 13.98; Cl59 12.34 2.24 13.98; Cl61 10.53 -0.49 14.39; Cl66 7.51 1.51 14.39"}, {"state": "the surface with 1 OCH₃ on its Mg atom and 1 Cl fewer", "formula": "Mg₂₄CH₃OCl₄₇", "other_starts_relaxed_by_dft_lie_higher_by_eV": [0.01, 0.07], "bonded_neighbours_Å": {"Mg24": "O72 2.15, Cl60 2.38, Cl48 2.43, Cl65 2.45, Cl58 2.56"}, "bonds_that_tie_it_to_the_surface_Å": {"Mg24": [2.38, 2.43, 2.45, 2.56]}, "ligands'_bonds_to_metal_atoms_Å": ["OCH₃: O72–Mg15 2.14, O72–Mg20 2.04, O72–Mg24 2.15"], "rise_from_its_starting_place_Å": -0.09, "bader_charges_e": {"Mg24": 1.74, "O72": -1.43, "sum over the ligands": -0.9}, "gap_eV": {"r²SCAN+rVV10": 6.01, "HSE06-D3(BJ)": 6.61}, "dipole_e_Å": 0.08}, {"state": "the surface with 2 OCH₃ on its Mg atom and 2 Cl fewer", "formula": "Mg₂₄C₂H₆O₂Cl₄₆", "other_starts_relaxed_by_dft_lie_higher_by_eV": [0.0, 0.04, 0.11], "bonded_neighbours_Å": {"Mg24": "O76 1.97, O71 2.06, Cl60 2.44, Cl57 2.52, Cl58 2.60"}, "bonds_that_tie_it_to_the_surface_Å": {"Mg24": [2.44, 2.52, 2.6]}, "ligands'_bonds_to_metal_atoms_Å": ["OCH₃: O71–Mg17 2.07, O71–Mg20 2.07, O71–Mg24 2.06", "OCH₃: O76–Mg23 1.95, O76–Mg24 1.97"], "rise_from_its_starting_place_Å": 0.13, "bader_charges_e": {"Mg24": 1.75, "O71": -1.43, "O76": -1.41, "sum over the ligands": -1.78}, "gap_eV": {"r²SCAN+rVV10": 5.21, "HSE06-D3(BJ)": 6.03}, "band_edges_from_the_vacuum_eV": {"r²SCAN+rVV10": {"highest_filled": -6.87, "lowest_empty": -1.66}, "HSE06-D3(BJ)": {"highest_filled": -7.68, "lowest_empty": -1.66}}, "dipole_e_Å": 0.07, "positions_Å": "Mg17 9.68 4.57 11.70; Mg20 12.45 2.69 11.73; Mg23 7.15 3.94 14.06; Mg24 10.02 2.27 14.00; Cl57 9.55 4.74 14.18; Cl58 12.59 2.51 14.21; Cl60 10.55 -0.06 14.41; O71 10.40 2.65 12.01; C72 9.71 1.62 11.27; H73 8.65 1.61 11.53; H74 9.80 1.80 10.20; H75 10.13 0.64 11.51; O76 8.08 2.25 14.35; C77 7.35 1.04 14.50; H78 6.27 1.22 14.46; H79 7.60 0.33 13.71; H80 7.58 0.56 15.46"}, {"state": "CH₃OH", "formula": "CH₄O", "bonded_neighbours_Å": {"H1": "O2 0.96"}, "bader_charges_e": {"H1": 0.56, "O2": -1.11}}, {"state": "HCl", "formula": "HCl", "bonded_neighbours_Å": {"H1": "Cl2 1.28"}, "bader_charges_e": {"H1": 0.29, "Cl2": -0.29}}, {"state": "the surface without its Mg atom and 2 Cl", "formula": "Mg₂₃Cl₄₆", "bonded_neighbours_Å": {"Cl46": "Mg20 2.39, Mg17 2.39", "Cl63": "Mg23 2.30, Mg17 2.50", "Cl57": "Mg15 2.29, Mg20 2.50", "Mg17": "Cl46 2.39, Cl63 2.50, Cl49 2.51, Cl56 2.58, Cl44 2.59, Cl32 2.61", "Mg23": "Cl63 2.30, Cl62 2.34, Cl56 2.39, Cl54 2.40", "Mg15": "Cl57 2.29, Cl59 2.34, Cl47 2.39, Cl58 2.40", "Cl56": "Mg23 2.39, Mg14 2.50, Mg17 2.58", "Mg14": "Cl44 2.46, Cl31 2.47, Cl40 2.47, Cl56 2.50, Cl41 2.53, Cl54 2.54"}, "gap_eV": {"r²SCAN+rVV10": 5.61, "HSE06-D3(BJ)": 6.21}, "dipole_e_Å": 0.23, "positions_Å": "Mg14 6.40 6.47 11.41; Mg15 13.34 -0.01 13.90; Mg17 9.42 4.27 11.63; Mg23 6.79 4.21 13.86; Cl46 9.98 1.95 11.47; Cl56 6.86 4.01 11.48; Cl57 12.39 2.07 14.11; Cl63 9.07 4.16 14.10"}, {"state": "Mg(OCH₃)₂", "formula": "MgC₂H₆O₂", "bonded_neighbours_Å": {"Mg1": "O2 1.76, O7 1.76"}, "bader_charges_e": {"Mg1": 1.77, "O2": -1.46, "O7": -1.46}, "homo_lumo_gap_eV": {"r²SCAN+rVV10": 4.56, "HSE06-D3(BJ)": 5.26}, "positions_Å": "Mg1 9.48 8.99 8.02; O2 10.92 8.04 7.71; C3 12.06 7.29 7.46; H4 12.92 7.66 8.04; H5 12.35 7.33 6.40; H6 11.92 6.24 7.73; O7 8.03 9.94 8.32; C8 6.90 10.68 8.57; H9 6.09 10.43 7.87; H10 6.52 10.52 9.59; H11 7.09 11.76 8.47"}, {"state": "MgCl₂", "formula": "MgCl₂", "bonded_neighbours_Å": {"Mg1": "Cl3 2.17, Cl2 2.17"}, "bader_charges_e": {"Mg1": 1.7, "Cl3": -0.85}}]}, "run_times": ["r²SCAN+rVV10 relaxation in our DFT code, with the learned potential PET-MAD choosing the steps, 10 runs (69 to 80 atoms): 32 to 106 s each on 16 vCPUs (AMD EPYC, Intel Xeon).", "r²SCAN+rVV10 single point in our DFT code, with a search for lower electronic states, 10 runs (69 to 80 atoms): 41 to 106 s each on 16 vCPUs (AMD EPYC, Intel Xeon).", "search for low forms with the learned potential PET-MAD and D3(BJ), 7 runs (69 to 80 atoms): 631 to 1,423 s each on 16 vCPUs (AMD EPYC, Intel Xeon).", "search for low forms with the learned potential PET-MAD and D3(BJ) (72 atoms): 711 s on 32 vCPUs (AMD EPYC).", "rev-vdW-DF2 single point in our DFT code, with a search for lower electronic states, 5 runs (69 to 80 atoms): 30 to 60 s each on 16 vCPUs (AMD EPYC).", "RPBE single point in our DFT code, with a search for lower electronic states, 5 runs (69 to 80 atoms): 20 to 33 s each on 16 vCPUs (AMD EPYC).", "HSE06-D3(BJ) single point in our DFT code, with a search for lower electronic states, 3 runs (69 to 72 atoms): 12 to 16 s each on one H200.", "ωB97M-V single point in our DFT code, with a search for lower electronic states, 3 runs (69 to 72 atoms): 26 to 29 s each on one H200.", "HSE06-D3(BJ) single point in our DFT code, with a search for lower electronic states, 2 runs (76 to 80 atoms): 169 to 283 s each on 16 vCPUs (AMD EPYC, Intel Xeon).", "ωB97M-V single point in our DFT code, with a search for lower electronic states, 2 runs (76 to 80 atoms): 712 to 967 s each on 16 vCPUs (AMD EPYC, Intel Xeon).", "search for a molecule's low forms with the learned potential OrbMol-v2, 4 runs (2 to 11 atoms): 8 to 18 s each on 8 vCPUs (AMD EPYC, Intel Xeon).", "r²SCAN+rVV10 relaxation of a molecule in our DFT code, with the learned potential OrbMol-v2 choosing the steps, 4 runs (2 to 11 atoms): 13 to 74 s each on 16 vCPUs (AMD EPYC, Intel Xeon).", "r²SCAN+rVV10 single point of a molecule in our DFT code, with a search for lower electronic states, 4 runs (2 to 11 atoms): 36 to 72 s each on 8 vCPUs (AMD EPYC, Intel Xeon).", "rev-vdW-DF2 single point of a molecule in our DFT code, with a search for lower electronic states, 4 runs (2 to 11 atoms): 20 to 96 s each on 8 vCPUs (AMD EPYC, Intel Xeon).", "RPBE single point of a molecule in our DFT code, with a search for lower electronic states, 4 runs (2 to 11 atoms): 9 to 58 s each on 8 vCPUs (AMD EPYC, Intel Xeon).", "HSE06-D3(BJ) single point of a molecule in our DFT code, with a search for lower electronic states, 3 runs (2 to 6 atoms): 17 to 25 s each on 8 vCPUs (AMD EPYC).", "ωB97M-V single point of a molecule in our DFT code, with a search for lower electronic states, 3 runs (2 to 6 atoms): 52 to 80 s each on 8 vCPUs (AMD EPYC).", "HSE06-D3(BJ) single point of a molecule in our DFT code, with a search for lower electronic states (11 atoms): 80 s on 16 vCPUs (Intel Xeon).", "ωB97M-V single point of a molecule in our DFT code, with a search for lower electronic states (11 atoms): 69 s on 16 vCPUs (AMD EPYC).", "r²SCAN+rVV10 single point of the bulk crystal in our DFT code, with a search for lower electronic states (3 atoms): 4 s on 16 vCPUs (AMD EPYC).", "rev-vdW-DF2 single point of the bulk crystal in our DFT code, with a search for lower electronic states (3 atoms): 4 s on 16 vCPUs (AMD EPYC).", "RPBE single point of the bulk crystal in our DFT code, with a search for lower electronic states (3 atoms): 4 s on 16 vCPUs (AMD EPYC).", "HSE06-D3(BJ) single point of the bulk crystal in our DFT code, with a search for lower electronic states (3 atoms): 69 s on 16 vCPUs (AMD EPYC).", "ωB97M-V single point of the bulk crystal in our DFT code, with a search for lower electronic states (3 atoms): 16 s on one H200."]}